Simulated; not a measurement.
{"formula": "SrCe2Se4", "space_group": "I-42d", "property": "magnetic ground state among collinear orders", "method": {"name": "r²SCAN+rVV10", "program": "dft", "known_error": "On compounds of Ce, Yb and the actinides in our tests, it told rightly whether a magnet has a net moment or is an antiferromagnet in 29 of 41, and gave moments to 30 of 43 that have no magnetic order. Its competing phases and elements may have used any of our builds. Put on one zero, their energies agreed within 0.13 meV per atom in nine of ten, but about one magnetic run in fifty ended in another state."}, "notes": ["The moments are spins alone, and a site's is that within a sphere whose radius is about 0.4 of its atom's shortest bond.", "r²SCAN leaves the 4f electron of trivalent Ce at the Fermi level, which can make an insulator a metal. A partly filled 4f shell has several states in r²SCAN, and a calculation can end in one that is up to 0.1 eV per atom above the lowest.", "The moment on Ce is the spin alone, without the orbital moment, which opposes the spin and is usually larger."], "caution": "Some of these results are doubtful; see the notes after them.", "values": {"magnetic_order": "antiferromagnetic", "kind_of_order_is_decided_in_this_method": false, "net_moment_μB_per_formula_unit": 0.0, "site_moments_μB": {"Ce": [1.01, -1.01]}, "list_of_orders": [{"order": "spins opposed in 1/4 of the Ce–Ce pairs at 4.23 Å, half at 5.06 Å and 3/4 at 6.21 Å", "energy_meV_per_magnetic_atom": -29}, {"order": "spins opposed in half of the Ce–Ce pairs at 4.23 Å, all at 5.06 Å and half at 6.21 Å", "energy_meV_per_magnetic_atom": -28}, {"order": "spins opposed in half of the Ce–Ce pairs at 4.23 Å, half at 5.06 Å and half at 6.21 Å", "energy_meV_per_magnetic_atom": -28}, {"order": "parallel spins", "energy_meV_per_magnetic_atom": 0}, {"order": "spins opposed in all of the Ce–Ce pairs at 4.23 Å, none at 5.06 Å and all at 6.21 Å", "energy_meV_per_magnetic_atom": 3.0}]}, "structure": {"cell": {"a": 9.069, "c": 9.029}, "sites": [["Sr", "4a", 0, 0, 0], ["Ce", "8d", 0.3726, 0.25, 0.125], ["Se", "16e", 0.0747, 0.1741, 0.3075]], "relaxed_in": "r²SCAN+rVV10", "starting_structure": "a calculated one from the Materials Project"}, "ground_state": {"method": "r²SCAN+rVV10", "program": "dft", "energy_above_hull_meV_per_atom": 0}, "notes_on_the_results": {"notes": ["By their coarse meshes of k-points, the list's energies can be several meV off.", "Learned potentials relaxed some other structures of this formula and put them higher, and DFT didn't calculate them, so one may still be lower.", "The magnetic order is undecided, since the states that were compared may fill their orbitals differently. The values are for the one that ends lowest. Spins are opposed in 3/4 of the Ce–Ce pairs at 4.25 Å and in half at 5.03 Å. The pairs that Se bridges at over 140° are Ce–Se–Ce at 6.18 Å (160°), 1/4 opposed.", "This is the lowest state found from eight collinear starts. The list's distances and energies, per Ce, are from rougher runs with fewer k-points, on the structure relaxed from parallel spins. The order that ends lowest has 3/4 at 4.23 Å, half at 5.06 Å and 1/4 at 6.21 Å opposed. With the two compared states relaxed and with the full k-points, this state lies 29 meV per Ce below parallel spins. The list leaves out further states, from −9.3 up.", "In our runs on such 4f spins, the parallel order and the best opposed one mostly lie within a few meV, so a difference this large probably comes from another filling of the 4f orbitals. So the order is in doubt.", "Beside the open 4f shell of trivalent Ce, the gap in r²SCAN+rVV10 usually opens at the 4f levels, and one of this size was typically a third of HSE06's in our tests."]}}